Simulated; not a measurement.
{"formula": "Hf2Cu4ZnAl", "space_group": "P-3m1", "property": "relaxed structure and formation energy", "method": {"name": "r²SCAN", "program": "dft", "known_error": "On alloys and other crystals with few anions or none in our tests, it missed measured formation enthalpies by 0.05 eV per atom and volumes by 1.5% on average. Its competing phases and elements may have used any of our builds. Put on one zero, their energies agreed within 0.13 meV per atom in nine of ten, but about one magnetic run in fifty ended in another state."}, "notes": ["A learned potential took the relaxation's first steps, and DFT finished it. No distortion of lower symmetry was looked for, except any that an order of spins or orbitals brings, so the crystal may be unstable against one.", "The values with spin–orbit coupling rest on a further run, with no atom moved. All the others leave it out.", "The hull is built from a list of measured and predicted phases of these elements, in the same method. Most of those were relaxed by a learned potential and then loosely by DFT, which in a few left the potential's cell as it was.", "In our tests the cohesive energies of 22 transition metals missed by 0.4 eV per atom on average, and a compound carries its elements' errors in proportion.", "The states at the Fermi level are averaged over about 0.1 eV.", "A label such as Cu1 counts that element's sites, in the structure's order.", "The formation energy is relative to hcp Hf, fcc Cu, hcp Zn and fcc Al.", "Our list of phases has no other structure of this formula, so none was compared."], "structure": {"cell": {"a": 4.174, "c": 7.88}, "sites": [["Hf", "2d", "1/3", "2/3", 0.2472], ["Cu", "2d", "1/3", "2/3", 0.5899], ["Cu", "2d", "1/3", "2/3", 0.9133], ["Zn", "1a", 0, 0, 0], ["Al", "1b", 0, 0, 0.5]], "relaxed_in": "r²SCAN", "before_relaxation": {"source": "a calculated one from the Open Quantum Materials Database", "space_group": "P-3m1", "cell": {"a": 4.183, "c": 7.91}, "sites": [["Hf", "2d", "1/3", "2/3", 0.2473], ["Cu", "2d", "1/3", "2/3", 0.5887], ["Cu", "2d", "1/3", "2/3", 0.9122], ["Zn", "1a", 0, 0, 0], ["Al", "1b", 0, 0, 0.5]]}}, "values": {"formation_energy_eV_per_atom": -0.287, "energy_above_hull_meV_per_atom": 14, "cohesive_energy_eV_per_atom": 4.46, "band_gap_eV": 0.0, "states_at_fermi_level_per_eV_per_atom": 0.35, "unenhanced_sommerfeld_coefficient_mJ_per_K2_per_mol_of_atoms": 0.82, "density_g_per_cm3": 9.82, "volume_Å3_per_atom": 14.86, "magnetic_order": "none", "formation_energy_with_spin_orbit_eV_per_atom": -0.286, "band_gap_with_spin_orbit_eV": 0.0, "states_at_fermi_level_with_spin_orbit_per_eV_per_atom": 0.35, "dimensions_of_bonding": 3, "is_polar": false, "nearest_neighbours_Å": {"Cu–Zn": 2.5, "Cu–Al": 2.51, "Hf–Cu": 2.63}, "neighbours": {"Hf": "8 Cu at 2.63 to 2.73 Å, 3 Zn at 3.10 Å and 3 Al at 3.13 Å", "Cu1": "3 Al at 2.51 Å, 4 Cu (1 at 2.55 and 3 at 2.80 Å) and 4 Hf (1 at 2.70 and 3 at 2.73 Å)", "Cu2": "3 Zn at 2.50 Å, 4 Cu (1 at 2.55 and 3 at 2.77 Å) and 4 Hf (1 at 2.63 and 3 at 2.72 Å)", "Zn": "6 Cu at 2.50 Å and 6 Hf at 3.10 Å", "Al": "6 Cu at 2.51 Å and 6 Hf at 3.13 Å"}, "shortest_distances_of_other_pairs_Å": {"Zn–Al": 3.94}, "lowest_mixture_of_other_formulas": [{"formula": "Hf6Cu16Al7", "space_group": "Fm-3m", "share_of_atoms": 0.518, "formation_energy_eV_per_atom": -0.364, "structure_is_by_analogy": true}, {"formula": "HfCuZn", "space_group": "P-62m", "share_of_atoms": 0.295, "formation_energy_eV_per_atom": -0.256, "structure_is_from": "Alexandria"}, {"formula": "HfCu2Zn", "space_group": "Fm-3m", "share_of_atoms": 0.107, "formation_energy_eV_per_atom": -0.215, "structure_is_from": "the Materials Project"}, {"formula": "Hf2Cu7", "space_group": "C2/m", "share_of_atoms": 0.08, "formation_energy_eV_per_atom": -0.168, "structure_is_by_analogy": true}], "energy_above_that_mixture_meV_per_atom": 14}, "notes_on_the_results": {"notes": ["No lower state came from starting with parallel or opposed spins."]}, "run_times": {"relaxation_and_ground_state": ["The learned potential PET-MAD, first guess at the structure, which DFT may not use (8 atoms): 11 s on 4 vCPUs (AMD EPYC).", "r²SCAN single point, 9 runs (8 atoms): from 9 s (500 k-points, light settings) to 21 s (972 k-points) on 4 vCPUs (AMD EPYC), summing to 2.1 min.", "r²SCAN single point, 4 runs (16 atoms, spin-polarised, light settings): from 11 s (225 k-points) to 27 s (250 k-points) on 16 vCPUs, summing to 77 s.", "r²SCAN relaxation (8 atoms, 375 k-points, 5 steps): 7 s on 16 vCPUs (AMD EPYC).", "r²SCAN single point with band energies (8 atoms, 450 k-points, bands at 202 k-points): 10 s on 16 vCPUs (AMD EPYC).", "r²SCAN single point with density of states (8 atoms, 196 k-points, 1,568-point k-mesh for the density of states): 21 s on 4 vCPUs (AMD EPYC).", "r²SCAN+SOC single point with density of states (8 atoms, 196 k-points, 1,568-point k-mesh for the density of states): 19 s on 16 vCPUs (AMD EPYC).", "Together these used 41 vCPU-minutes."]}}